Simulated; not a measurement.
{"formula": "Ba5Sr4Mg2", "space_group": "Pbam", "property": "electric field gradients and quadrupole couplings", "method": {"name": "r²SCAN", "program": "dft", "known_error": "In our tests on 74 crystals, none a known magnet or with a U, 83 quadrupole couplings lay typically 10% from the measured ones, but small ones can be far off, and in four salts with nearly degenerate d orbitals Fe's Mössbauer splittings were mostly 1.6 to 3 times too large."}, "notes": ["The gradients are those of the magnetic state, whose order, uneven filling of the orbitals or slight distortion can give a site a gradient or an asymmetry that the structure's symmetry forbids."], "caution": "Some of these results are doubtful; see the notes after them.", "structure": {"cell": {"a": 11.059, "b": 24.342, "c": 4.503}, "sites": [["Ba", "2a", 0, 0, 0], ["Ba", "4g", 0.135, 0.4184, 0], ["Ba", "4g", 0.2396, 0.2259, 0], ["Sr", "4h", 0.0578, 0.8464, 0.5], ["Sr", "4h", 0.1988, 0.5742, 0.5], ["Mg", "4h", 0.0158, 0.3041, 0.5]], "relaxed_in": "r²SCAN", "starting_structure": "a calculated one from the Alexandria database"}, "values": {"sites": null}, "ground_state": {"method": "r²SCAN", "program": "dft", "energy_above_hull_meV_per_atom": 29, "magnetic_order": "ferromagnetic", "kind_of_order_is_decided_in_this_method": false}, "notes_on_the_results": {"notes": ["The gradients are for atoms at rest. Vzz is the tensor's principal value of largest size, in 10²¹ V/m², and η its asymmetry. C_Q is the size of eQVzz/h, for ²⁵Mg, which has spin 5/2 and Q = +199 mb (Stone, IAEA, INDC(NDS)-0833, 2021). A site's number counts its element's sites in the structure's order. None is given as a value, since a gradient at Mg didn't settle.", "The gradient at Mg didn't settle, since its Vzz of about +0.55 changes by 0.33 on a coarser mesh of k-points.", "Vzz at other sites: Ba1 −2.62, Ba2 +1.98, Ba3 +4.02 (with η = 0.96, so of unsure sign), Sr1 +1.05, Sr2 −1.13. Vzz at Ba and Sr is unsure, since it changes much with the k-points.", "At another element's site that isn't called unsure, a coarser mesh of k-points may change the gradient by up to a quarter, or by 0.04 × 10²¹ V/m² where it is small.", "The remaining notes are on the crystal's structure and ground state.", "The magnetic order is undecided, since a rougher run with opposed spins, which are slight within the atomic spheres, ended near or below parallel spins and wasn't followed up. DFT often gives a metal weak moments that the real one lacks, so this one's may not be real."]}, "run_times": {"this_property": ["r²SCAN single point with electric field gradients, with its SCF unconverged (22 atoms, 180 k-points, spin-polarised): 10 min on 16 vCPUs (AMD EPYC).", "r²SCAN single point with electric field gradients, 2 runs (22 atoms, spin-polarised): 13 min (72 k-points) and 56 min (180 k-points) on 32 vCPUs (Intel Xeon).", "Together these used 39 vCPU-hours."]}}